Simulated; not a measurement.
{"formula": "KCdSnBr5", "space_group": "C2/c", "property": "Bader charges", "method": {"name": "r²SCAN+rVV10, with Bader's analysis of the density", "program": "our DFT code", "known_error": "In our tests on over 100 crystals, our DFT code's and VASP's mean charges of an element differed by 0.01 e in the median, and by about 0.3 e at most, in perchlorates, where our DFT code's match a calculation with all the electrons."}, "notes": ["A Bader charge is not an oxidation state: in a salt it's usually smaller, and in an alloy it also counts how the atoms share the space.", "Our own script averages the atoms' charges, and gives any maximum of the density on a bond between two like atoms of a non-metal or metalloid to those atoms.", "The values leave out spin–orbit coupling.", "The remaining notes are on the crystal's structure and ground state.", "The gap of a halide in r²SCAN+rVV10 is typically 25 to 35% too narrow, by our tests."], "values": {"mean_charges_e": {"K": 0.87, "Cd": 1.03, "Sn": 1.21, "Br": -0.62}, "mean_basin_volumes_Å3": {"K": 23.6, "Cd": 21.6, "Sn": 23.8, "Br": 42.3}}, "structure": {"cell": {"a": 9.45, "b": 12.702, "c": 10.332, "beta": 113.09}, "sites": [["K", "4e", 0, 0.3541, 0.25], ["Cd", "4e", 0, 0.6817, 0.25], ["Sn", "4a", 0, 0, 0], ["Br", "4e", 0, 0.0991, 0.25], ["Br", "8f", 0.1363, 0.2091, 0.6205], ["Br", "8f", 0.1757, 0.4392, 0.9569]], "relaxed_in": "r²SCAN+rVV10", "starting_structure": "a calculated one from the Alexandria database"}, "ground_state": {"method": "r²SCAN+rVV10", "program": "our DFT code", "energy_above_hull_meV_per_atom": 77, "magnetic_order": "none"}, "run_times": {"this_property": ["Our DFT code, r²SCAN+rVV10 single point with Bader charges (16 atoms, 84 k-points): 26 s on 16 vCPUs (Intel Xeon)."]}}